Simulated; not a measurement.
{"formula": "BaCe2O4", "space_group": "Pnma", "property": "band gap", "method": {"name": "HSE06, without phonons or spin–orbit coupling", "program": "dft", "known_error": "We have no test on such magnets, and in our tests on 44 magnetic insulators of 3d metals HSE06 missed the measured gap by 0.7 eV on average."}, "notes": ["The least direct gap is taken within one spin.", "HSE06's band edges were sought on its k-mesh, at points where the ground state's bands lie at or near their edges, and where its own levels pointed to a narrower gap. So a place that symmetry doesn't fix is usually taken from those bands, and is only rough.", "Coordinates of k are in the reciprocal axes of the conventional cell.", "The remaining notes are on the crystal's structure and ground state.", "r²SCAN+U can choose the wrong magnetic order, or give one to a crystal that really has none."], "caution": "The crystal's structure or ground state is in some doubt; see the notes after the results.", "structure": {"cell": {"a": 10.675, "b": 3.645, "c": 12.57}, "sites": [["Ba", "4c", 0.249, 0.25, 0.1472], ["Ce", "4c", 0.0766, 0.25, 0.8878], ["Ce", "4c", 0.0795, 0.25, 0.3874], ["O", "4c", 0.0706, 0.25, 0.5765], ["O", "4c", 0.2878, 0.25, 0.8256], ["O", "4c", 0.3768, 0.25, 0.5181], ["O", "4c", 0.4857, 0.25, 0.2834]], "relaxed_in": "r²SCAN+U (U = 1 eV on Ce)", "starting_structure": "a calculated one from the Materials Project"}, "values": {"band_gap_eV": 1.99, "gap_type": "indirect", "valence_top_at": "near k = (0.08, 0.43, 0.11)", "conduction_bottom_at": "Γ", "least_direct_gap_eV": 2.08, "least_direct_gap_at": "Γ", "sizes_of_the_largest_moments_within_atomic_spheres_μB": {"Ce": 0.93}}, "ground_state": {"method": "r²SCAN+U", "program": "dft", "energy_above_hull_meV_per_atom": 0, "band_gap_eV": 0.58, "magnetic_order": "ferromagnetic", "kind_of_order_is_decided_in_this_method": false}, "notes_on_the_results": {"notes": ["Both edges belong to the majority spin.", "The remaining notes are on the crystal's structure and ground state.", "Learned potentials relaxed some other structures of this formula and put them higher, and DFT didn't calculate them, so one may still be lower.", "The magnetic order is undecided, since the lowest states are too close to rank with confidence.", "The gap depends on the order: in r²SCAN+U and on the same k-points, another state, with opposed spins and no net moment, has a gap that is 0.12 eV wider."]}, "run_times": {"this_property": ["HSE06 single point with band energies (28 atoms, 24 k-points, bands at 5 k-points, spin-polarised): 18 min on 32 vCPUs (AMD EPYC)."]}}